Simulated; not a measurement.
{"material": "amorphous SiO₂/largely crystalline HfO₂ with an oxide layer of 50% Ca and 50% Ce, at 10.9×10¹⁴ cations/cm²", "family": "thinner and thicker dipole layers between amorphous silica and largely crystalline hafnia", "design": {"dopant": "Ca", "codopant": "Ce", "share": 50, "cations": 12}, "added_cations_1e14_per_cm2": {"Ca": 5.44, "Ce": 5.44}, "method": "Learned potentials made this structure. NEP89 quenched the two films, and PET-MAD relaxed them, and then, with every mass set to 25 u, melted the middle of the stack at 5000 K, held it at 3200 K for 4.5 ps, cooled it to 1400 K in 9 ps and then to 100 K, and relaxed it. r²SCAN at 500 eV (PAW, Γ point, dipole correction) then relaxed it for up to 12 steps, towards 0.12 eV/Å. Atoms tagged 0 stayed where the potentials put them, and those tagged 2 moved as one body. The undoped stacks' and crystalline oxides' values were calculated beforehand in the DFT code, with the same PAW files. A threshold shift is the vacuum step of a blank, which is the same stack with a layer of HfO₂, less this stack's. The blank's layer has as many cations as this one. What HSE06 adds to the blank is taken from a blank with eight. No cell was tested for whether bonds still join the silica to the hafnia.", "check_against_measurements": "At this dose the method failed its check. With La, Al and Y, mean shifts from the blank were 0.37 V off, where predicting no shift gives 0.29, though the three came out in the measured order. From the stack with no layer, which wasn't the check's zero, they were 0.20 V off. The measured values were interpolated or scaled from other doses, and the other elements and quantities are unchecked at this one. No measured shift was compared for Ca. No measured shift was compared for Ce.", "limits": "There is no silicon channel, gate metal or fixed charge, and the layer was put at the interface by hand. The potentials have no explicit long-range electrostatics. PET-MAD's energies favour large dipoles more than r²SCAN's do, so it probably exaggerates differences between layers. The slab's free faces can set its gap. The melt's height is fixed by an assumed volume for each oxide, which the added thickness mostly repeats.", "note": "This is one small glass. Its step scatters from glass to glass by 0.6 to 1.2 V, depending on the layer, so only the mean of many is a prediction. A state's shares are as the DFT code divides it among the atoms, and another division would give other shares.", "zero_of_the_shifts": "The blank only adds HfO₂ to HfO₂, which should shift nothing, yet its vacuum step lies 0.41 ± 0.05 V from that of the stack with no layer, for an unknown cause. So the zero of these shifts is unsure by about that much, and those from the blank were mostly more negative than the measured ones.", "threshold_shift_of_all_cells_V": {"mean": -0.842, "standard_error": 0.06, "cells": 122, "mean_from_the_stack_with_no_layer": -0.416}, "left_out_of_the_mean_because": "the gap was under 0.2 eV", "r2SCAN": {"vacuum_step_hafnia_less_silica_eV": 0.283, "slab_gap_eV": 0.076, "highest_filled_state_shares": {"O": 0.95, "Si": 0.0, "Hf": 0.03, "Ca": 0.01, "Ce": 0.01}, "lowest_empty_state_shares": {"O": 0.04, "Si": 0.0, "Hf": 0.0, "Ca": 0.0, "Ce": 0.96}, "threshold_shift_V": -1.351, "largest_force_left_eV_per_angstrom": 0.244, "dopants": {"Ca": {"effective_coordination_number": 5.65, "oxygen_bond_angstrom": 2.374, "share_of_its_oxygens_on_Si": 0.39, "share_of_its_oxygens_on_Hf": 0.61}, "Ce": {"effective_coordination_number": 4.22, "oxygen_bond_angstrom": 2.195, "share_of_its_oxygens_on_Si": 0.6, "share_of_its_oxygens_on_Hf": 0.32}}, "Si_O_Si_bridges": 39, "oxygens_on_one_Si": 18, "O_O_bonds": 0}, "structure_from_the_learned_potentials": {"cell_angstrom": [10.5, 10.5, 30.0], "elements": "O O Si O Si O Si O O O O Si O Si O O Si O O O O O O Si O O O O Si O O O Si Si Si O O Si O O Si O Si O O Si Si O O Si O Si Si O Si Si O O O O O O O O O O O Si O O Si Si Hf O O Hf O Hf Hf O O O O O O Hf O Hf O O O O O Hf Hf O Hf Hf O O Hf Hf O O Hf Hf Hf O O Hf O Hf O O O O O O Hf Hf O O O Hf O Hf O O O O O O O O O O O O Hf O O O Hf Hf O Ca O O Ce O O O O O O Ce Ca O O O Ce O O O Ca O Ce Ce Ca O Ce Ca O Ca", "tags": "111000110001001010101111110011110111101001001100010100001011100110110101222222112212222211212222122111211211212111222212121211211121111121121121111111111111111111111111111111", "positions_angstrom": [[7.554, 3.176, 10.071], [3.092, 5.59, 9.708], [10.04, 0.988, 14.56], [10.055, 2.446, 8.846], [4.059, 4.326, 5.896], [10.076, 6.903, 7.687], [10.078, 8.586, 14.92], [7.698, 5.133, 12.033], [9.13, 8.247, 5.809], [6.52, 6.773, 7.65], [8.006, 0.011, 5.741], [2.582, 0.176, 11.278], [5.602, 4.932, 5.83], [1.937, 6.441, 5.588], [0.826, 4.656, 8.691], [5.473, 0.71, 6.478], [4.3, 5.43, 10.817], [7.048, 4.171, 7.882], [3.104, 9.135, 10.693], [9.766, 10.467, 7.594], [9.012, 0.685, 10.248], [5.239, 8.208, 9.277], [3.921, 0.864, 10.319], [3.764, 1.867, 9.126], [5.148, 2.606, 8.839], [9.542, 8.069, 13.457], [3.003, 5.303, 5.05], [2.064, 6.485, 7.213], [8.771, 1.103, 11.844], [3.304, 3.625, 14.683], [1.182, 5.179, 13.338], [7.896, 4.185, 14.311], [3.913, 1.186, 6.322], [4.58, 8.489, 10.704], [6.307, 3.651, 9.232], [2.637, 7.516, 13.321], [10.019, 6.119, 11.413], [9.46, 9.825, 6.104], [5.569, 4.863, 10.023], [7.665, 1.368, 7.935], [1.809, 9.397, 5.845], [7.759, 7.75, 9.959], [6.841, 5.403, 6.827], [6.835, 9.361, 7.854], [4.53, 6.953, 11.37], [0.942, 2.434, 9.867], [6.793, 7.977, 8.709], [0.389, 10.054, 5.32], [3.007, 0.001, 5.613], [2.324, 9.045, 13.753], [3.948, 2.685, 5.604], [2.4, 4.666, 8.56], [1.074, 7.456, 8.048], [0.328, 6.162, 5.283], [9.141, 1.09, 8.61], [9.542, 6.713, 6.161], [9.484, 10.086, 15.241], [3.537, 4.511, 7.376], [2.517, 3.02, 9.34], [5.495, 9.345, 11.717], [0.556, 3.351, 11.116], [3.166, 1.264, 7.768], [1.465, 8.93, 7.408], [9.981, 0.83, 12.922], [1.388, 0.928, 10.324], [2.218, 7.992, 5.083], [9.604, 4.507, 16.144], [7.434, 3.719, 12.786], [8.254, 5.712, 6.048], [7.211, 3.181, 16.736], [6.946, 0.243, 6.984], [8.377, 3.491, 15.73], [9.87, 8.806, 24.513], [2.866, 2.309, 22.944], [8.115, 4.713, 24.94], [8.119, 0.899, 23.424], [9.865, 2.311, 22.941], [4.617, 0.899, 23.428], [7.659, 8.453, 18.471], [10.291, 4.8, 19.143], [2.867, 7.557, 22.928], [1.118, 9.951, 24.945], [8.62, 8.899, 20.686], [8.121, 9.955, 24.946], [9.869, 5.029, 23.125], [6.369, 8.808, 24.517], [6.367, 10.284, 23.135], [1.12, 6.144, 23.408], [3.05, 4.636, 18.793], [1.201, 8.963, 14.95], [4.615, 9.954, 24.95], [6.348, 9.834, 19.212], [9.873, 7.557, 22.925], [2.869, 3.562, 24.526], [6.368, 3.565, 24.521], [8.116, 2.269, 24.897], [4.557, 0.299, 18.888], [9.867, 3.563, 24.523], [9.87, 10.283, 23.129], [2.868, 7.057, 19.895], [5.289, 8.844, 15.606], [6.317, 5.506, 20.402], [4.62, 2.267, 24.901], [6.489, 7.594, 20.081], [6.684, 9.412, 21.128], [1.118, 0.898, 23.423], [9.876, 3.716, 20.797], [9.113, 7.048, 18.678], [1.118, 7.508, 24.883], [9.777, 7.22, 20.664], [1.119, 4.707, 24.941], [10.304, 5.943, 17.459], [7.769, 3.757, 20.585], [0.999, 0.501, 18.276], [6.368, 5.03, 23.12], [8.121, 7.515, 24.879], [6.364, 2.31, 22.941], [2.87, 5.027, 23.127], [2.82, 5.121, 20.695], [8.119, 6.148, 23.406], [1.015, 1.509, 14.912], [4.62, 4.711, 24.942], [8.253, 6.071, 21.319], [2.868, 8.806, 24.516], [4.441, 7.031, 15.908], [10.246, 0.045, 19.663], [1.114, 2.264, 24.898], [5.09, 0.635, 21.17], [1.03, 6.298, 21.36], [1.133, 0.096, 21.338], [6.37, 7.56, 22.927], [3.503, 1.711, 17.957], [0.609, 8.577, 19.893], [6.116, 1.738, 18.783], [3.45, 9.556, 19.925], [9.992, 2.062, 19.855], [4.622, 7.514, 24.879], [4.257, 9.538, 17.243], [6.429, 2.233, 20.702], [2.868, 10.282, 23.132], [8.83, 10.047, 18.262], [5.101, 3.729, 20.453], [4.619, 6.146, 23.406], [2.184, 8.826, 21.086], [4.613, 5.997, 21.399], [9.592, 5.782, 13.971], [8.947, 2.009, 15.248], [1.211, 7.511, 9.619], [3.652, 6.797, 17.998], [3.653, 9.716, 14.398], [1.679, 9.787, 12.458], [7.821, 0.736, 21.333], [6.927, 8.714, 16.683], [1.429, 3.677, 20.968], [7.539, 0.204, 12.37], [2.013, 3.143, 13.344], [5.047, 3.521, 17.942], [3.621, 4.688, 12.052], [6.06, 2.899, 12.844], [8.619, 2.72, 12.2], [1.553, 6.712, 11.576], [3.127, 1.266, 12.496], [6.424, 7.963, 13.888], [9.785, 7.334, 15.893], [3.878, 5.793, 14.127], [5.631, 5.682, 18.522], [9.231, 4.594, 10.297], [5.357, 0.825, 13.125], [7.498, 0.827, 16.911], [1.648, 6.462, 17.231], [7.491, 8.251, 12.262], [1.638, 2.651, 18.872], [5.99, 0.323, 14.988], [2.287, 0.271, 16.501]]}, "structure_after_r2SCAN": {"cell_angstrom": [10.5, 10.5, 30.0], "elements": "O O Si O Si O Si O O O O Si O Si O O Si O O O O O O Si O O O O Si O O O Si Si Si O O Si O O Si O Si O O Si Si O O Si O Si Si O Si Si O O O O O O O O O O O Si O O Si Si Hf O O Hf O Hf Hf O O O O O O Hf O Hf O O O O O Hf Hf O Hf Hf O O Hf Hf O O Hf Hf Hf O O Hf O Hf O O O O O O Hf Hf O O O Hf O Hf O O O O O O O O O O O O Hf O O O Hf Hf O Ca O O Ce O O O O O O Ce Ca O O O Ce O O O Ca O Ce Ce Ca O Ce Ca O Ca", "tags": "111000110001001010101111110011110111101001001100010100001011100110110101222222112212222211212222122111211211212111222212121211211121111121121121111111111111111111111111111111", "positions_angstrom": [[7.481, 3.07, 10.031], [3.129, 5.658, 9.664], [10.13, 0.9, 14.463], [10.055, 2.446, 8.846], [4.059, 4.326, 5.896], [10.076, 6.903, 7.687], [10.23, 8.499, 14.771], [7.589, 5.04, 11.961], [9.13, 8.247, 5.809], [6.52, 6.773, 7.65], [8.006, 0.011, 5.741], [2.626, 0.235, 11.213], [5.602, 4.932, 5.83], [1.937, 6.441, 5.588], [0.886, 4.508, 8.689], [5.473, 0.71, 6.478], [4.27, 5.43, 10.857], [7.048, 4.171, 7.882], [3.202, 9.207, 10.677], [9.766, 10.467, 7.594], [9.034, 0.646, 10.219], [5.259, 8.181, 9.27], [3.994, 0.916, 10.305], [3.791, 1.883, 9.098], [5.167, 2.57, 8.68], [9.733, 8.016, 13.285], [3.003, 5.303, 5.05], [2.064, 6.485, 7.213], [8.838, 1.115, 11.797], [3.082, 3.522, 14.691], [1.002, 5.106, 13.346], [7.794, 4.056, 14.236], [3.913, 1.186, 6.322], [4.621, 8.454, 10.708], [6.257, 3.612, 9.193], [2.467, 7.444, 13.048], [9.82, 6.094, 11.323], [9.46, 9.825, 6.104], [5.498, 4.746, 10.068], [7.665, 1.368, 7.935], [1.809, 9.397, 5.845], [7.83, 7.716, 9.884], [6.841, 5.403, 6.827], [6.835, 9.361, 7.854], [4.582, 6.935, 11.359], [0.979, 2.618, 9.788], [6.793, 7.977, 8.709], [0.389, 10.054, 5.32], [3.007, 0.001, 5.613], [2.361, 8.988, 13.511], [3.948, 2.685, 5.604], [2.457, 4.691, 8.557], [1.074, 7.456, 8.048], [0.328, 6.162, 5.283], [9.141, 1.09, 8.61], [9.542, 6.713, 6.161], [9.57, 9.977, 15.05], [3.537, 4.511, 7.376], [2.633, 3.086, 9.369], [5.638, 9.3, 11.639], [0.554, 3.513, 11.061], [3.166, 1.264, 7.768], [1.465, 8.93, 7.408], [10.093, 0.899, 12.817], [1.444, 1.113, 10.326], [2.218, 7.992, 5.083], [9.622, 4.427, 15.902], [7.349, 3.627, 12.721], [8.254, 5.712, 6.048], [7.308, 3.008, 16.639], [6.946, 0.243, 6.984], [8.415, 3.369, 15.6], [10.096, 8.558, 24.172], [3.092, 2.06, 22.604], [8.341, 4.464, 24.599], [8.344, 0.65, 23.084], [10.09, 2.062, 22.601], [4.843, 0.65, 23.087], [7.937, 8.205, 18.168], [10.573, 4.418, 18.711], [3.092, 7.308, 22.587], [1.344, 9.702, 24.604], [8.829, 8.701, 20.349], [8.347, 9.706, 24.605], [10.094, 4.781, 22.784], [6.594, 8.559, 24.176], [6.592, 10.035, 22.795], [1.346, 5.896, 23.067], [3.276, 4.389, 18.454], [1.342, 8.905, 14.808], [4.84, 9.706, 24.61], [6.585, 9.617, 18.849], [10.099, 7.308, 22.584], [3.094, 3.314, 24.185], [6.593, 3.317, 24.18], [8.342, 2.021, 24.556], [4.756, 0.078, 18.681], [10.092, 3.315, 24.183], [10.095, 10.035, 22.788], [2.958, 6.704, 19.629], [5.461, 8.617, 15.369], [6.557, 5.301, 20.117], [4.845, 2.018, 24.56], [6.737, 7.366, 19.726], [6.885, 9.197, 20.783], [1.344, 0.649, 23.083], [10.122, 3.499, 20.482], [9.388, 6.782, 18.426], [1.344, 7.26, 24.543], [10.021, 7.026, 20.41], [1.344, 4.458, 24.6], [10.564, 5.707, 17.197], [7.971, 3.535, 20.228], [1.205, 0.258, 18.003], [6.594, 4.782, 22.779], [8.347, 7.266, 24.538], [6.589, 2.061, 22.6], [3.096, 4.779, 22.786], [3.12, 4.753, 20.369], [8.344, 5.899, 23.065], [1.108, 1.379, 14.841], [4.845, 4.463, 24.601], [8.494, 5.828, 20.978], [3.094, 8.557, 24.175], [4.571, 6.864, 15.702], [10.464, -0.194, 19.395], [1.34, 2.015, 24.557], [5.264, 0.414, 20.837], [1.171, 5.95, 21.03], [1.419, -0.166, 20.994], [6.596, 7.312, 22.586], [3.682, 1.451, 17.723], [0.862, 8.333, 19.602], [6.262, 1.522, 18.533], [3.876, 9.066, 19.665], [10.184, 1.808, 19.605], [4.847, 7.265, 24.538], [4.441, 9.319, 16.988], [6.63, 2.053, 20.426], [3.094, 10.033, 22.791], [9.075, 9.807, 17.946], [5.241, 3.536, 20.209], [4.844, 5.898, 23.066], [2.462, 8.562, 20.791], [4.851, 5.841, 21.052], [9.371, 5.769, 13.908], [9.03, 1.915, 15.111], [1.202, 7.438, 9.627], [3.98, 6.691, 17.866], [3.793, 9.503, 14.093], [1.685, 9.893, 12.358], [8.004, 0.515, 20.977], [7.087, 8.417, 16.421], [1.662, 3.384, 20.612], [7.646, 0.195, 12.352], [1.939, 2.985, 13.27], [5.182, 3.3, 17.673], [3.398, 4.727, 12.003], [6.004, 2.777, 12.696], [8.613, 2.718, 12.122], [1.457, 6.309, 11.512], [3.218, 1.262, 12.472], [6.735, 7.89, 13.7], [9.934, 7.237, 15.718], [2.88, 5.811, 14.67], [5.836, 5.457, 18.247], [9.05, 4.56, 10.281], [5.385, 0.693, 13.029], [7.621, 0.642, 16.806], [1.922, 6.122, 16.738], [7.738, 8.349, 12.098], [1.759, 2.462, 18.481], [6.059, 0.176, 14.867], [2.511, 0.074, 16.283]]}, "run_times": ["melt and quench of 2 cells with the learned potential PET-MAD, 64 runs (174 atoms): 2,897 to 6,172 s each on 4 vCPUs (AMD EPYC, Intel Xeon).", "r²SCAN relaxation, 128 runs (174 atoms): 492 to 6,508 s each on 16 vCPUs (AMD EPYC, Intel Xeon).", "HSE06 single point, 3 runs (174 atoms): 1,021 to 1,399 s each on 16 vCPUs (Intel Xeon)."]}